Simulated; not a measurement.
{"formula": "Ba4Co3NbO12", "space_group": "P1", "property": "dielectric response", "method": {"name": "r²SCAN+U (U = 2.3 eV on Co) finite displacements for the vibrations and the Born charges, by forces and Berry phases, and PBEsol+U (U = 3.32 eV on Co) perturbation theory for the electronic permittivity, at 0 K, in its magnetic order", "program": "dft", "known_error": "In our tests on magnetic insulators, nearly all with a U, PBEsol's electronic permittivity on its own structures was typically 17% above the measured one (17 crystals, whose mean errors ran from 5 to 40%), and in CrN, where it stood in as it does here, both permittivities were about 35% above those of one measured film."}, "notes": ["The indices and the reflectance, at normal incidence, hold well below the gap and above the vibrations, and the polarisability is by Clausius and Mossotti's relation. A single permittivity is a mean over directions, and the single index and the reflectance follow from the mean electronic permittivity. The principal indices are listed lowest first, and the birefringence is their spread.", "Tensors have x along a and y in the plane of a and b, and a Born tensor is that of the atom at its site's listed position, with a row for each direction of the field. An element's sites are numbered in the structure's order.", "The listed frequencies are harmonic, at Γ and transverse, with each degenerate set given once. Stability away from Γ wasn't calculated.", "The static permittivity is for a cell that keeps its shape, so it leaves out any part from a piezoelectric strain.", "The remaining notes are on the crystal's structure and ground state.", "In our tests on oxides, the gap in r²SCAN with a U missed measured ones by 0.5 eV on average, and was about as often too wide as too narrow.", "r²SCAN+U can choose the wrong magnetic order, or give one to a crystal that really has none.", "With a U, an order of the d orbitals can distort a crystal far more than it really does."], "caution": "Some of these results are doubtful; see the notes after them.", "structure": {"cell": {"a": 5.66, "b": 5.664, "c": 9.822, "alpha": 73.47, "beta": 89.92, "gamma": 60.08}, "sites": [["Ba", "1a", 0, 0, 0], ["Ba", "1a", 0.1548, 0.6912, 0.4669], ["Ba", "1a", 0.5828, 0.8343, 0.7511], ["Ba", "1a", 0.7429, 0.517, 0.2251], ["Co", "1a", 0.2805, 0.4366, 0.847], ["Co", "1a", 0.3731, 0.2558, 0.1128], ["Co", "1a", 0.461, 0.0816, 0.377], ["Nb", "1a", 0.8696, 0.261, 0.6086], ["O", "1a", 0.0349, 0.4954, 0.9772], ["O", "1a", 0.0762, 0.8477, 0.734], ["O", "1a", 0.0808, 0.3484, 0.7368], ["O", "1a", 0.1596, 0.1786, 0.4912], ["O", "1a", 0.2703, 0.0256, 0.2412], ["O", "1a", 0.2714, 0.4618, 0.2393], ["O", "1a", 0.4698, 0.4933, 0.9791], ["O", "1a", 0.472, 0.0557, 0.9826], ["O", "1a", 0.5708, 0.3488, 0.7377], ["O", "1a", 0.6618, 0.1775, 0.4924], ["O", "1a", 0.6634, 0.673, 0.4939], ["O", "1a", 0.7105, 0.0233, 0.2427]], "relaxed_in": "r²SCAN+U (U = 2.3 eV on Co)", "starting_structure": "a guess, made by putting other elements into another crystal's structure, and relaxing or resizing it with learned potentials"}, "values": {"static_permittivity": 23.5, "electronic_permittivity": 7.21, "ionic_permittivity": 16.2, "refractive_index": 2.68, "principal_refractive_indices": [2.552, 2.578, 2.909], "birefringence": 0.357, "reflectance_below_the_gap": 0.209, "electronic_polarisability_Å3_per_formula_unit": 41.5, "static_permittivity_tensor": [[23.3, 0.5, 0], [0.5, 20.1, 1.3], [0, 1.3, 27.0]], "electronic_permittivity_tensor": [[6.61, 0.05, -0.04], [0.05, 6.61, 0.35], [-0.04, 0.35, 8.39]], "born_charges_e": [{"site": "Ba1", "mean": 2.8, "tensor": [[3.06, 0, 0], [0, 3.02, -0.05], [-0.01, 0.04, 2.33]]}, {"site": "Ba2", "mean": 3.11, "tensor": [[3.11, 0, 0.01], [-0.01, 3.07, 0.06], [0.01, -0.04, 3.15]]}, {"site": "Ba3", "mean": 2.91, "tensor": [[3.16, -0.01, 0], [0, 3.12, -0.06], [0, 0.01, 2.46]]}, {"site": "Ba4", "mean": 2.96, "tensor": [[2.99, 0.01, 0], [0.02, 3.05, 0.04], [0.01, -0.03, 2.84]]}, {"site": "Co1", "mean": 3.79, "tensor": [[3.75, 0.03, -0.02], [-0.01, 3.3, 0.38], [0.03, 0.57, 4.31]]}, {"site": "Co2", "mean": 2.94, "tensor": [[1.67, 0.16, -0.13], [0.11, 2.07, 0.39], [-0.21, 0.14, 5.07]]}, {"site": "Co3", "mean": 2.8, "tensor": [[2.24, 0, 0.03], [0.03, 2.36, -0.06], [0.01, -0.07, 3.82]]}, {"site": "Nb", "mean": 8.46, "tensor": [[8.57, 0.06, -0.03], [0.1, 8.34, -0.1], [0.04, -0.01, 8.48]]}, {"site": "O1", "mean": -2.03, "tensor": [[-2.11, 0.49, 0.18], [0.61, -1.63, -0.18], [-0.07, -0.03, -2.34]]}, {"site": "O2", "mean": -2.9, "tensor": [[-1.65, -0.05, 0.04], [0, -4.18, 1.83], [-0.01, 1.88, -2.89]]}, {"site": "O3", "mean": -3.06, "tensor": [[-3.88, -1.21, -1.7], [-1.2, -2.33, -1.04], [-1.8, -1.09, -2.98]]}, {"site": "O4", "mean": -2.84, "tensor": [[-3.32, 0.88, 1.21], [0.87, -2.22, -0.74], [1.47, -0.88, -2.99]]}, {"site": "O5", "mean": -2.08, "tensor": [[-2.1, -0.54, 0.2], [-0.51, -1.61, 0.03], [0.26, 0.15, -2.53]]}, {"site": "O6", "mean": -2.11, "tensor": [[-1.29, -0.07, -0.04], [-0.04, -2.47, -0.2], [0.02, -0.38, -2.57]]}, {"site": "O7", "mean": -2.01, "tensor": [[-2.04, -0.52, -0.11], [-0.54, -1.6, -0.02], [0.14, 0, -2.39]]}, {"site": "O8", "mean": -1.9, "tensor": [[-1.15, 0.04, -0.01], [-0.02, -2.32, -0.03], [0.01, -0.25, -2.24]]}, {"site": "O9", "mean": -3.03, "tensor": [[-3.84, 1.16, 1.66], [1.04, -2.27, -0.95], [1.78, -1.09, -2.98]]}, {"site": "O10", "mean": -2.85, "tensor": [[-3.33, -0.92, -1.23], [-0.9, -2.22, -0.74], [-1.54, -0.92, -2.99]]}, {"site": "O11", "mean": -2.88, "tensor": [[-1.72, -0.01, 0.02], [-0.02, -3.89, 1.46], [0, 1.88, -3.03]]}, {"site": "O12", "mean": -2.08, "tensor": [[-2.12, 0.5, -0.09], [0.47, -1.59, 0.01], [-0.14, 0.11, -2.53]]}], "infrared_active_frequencies_cm-1": [92, 93, 93, 95, 96, 101, 106, 114, 120, 122, 150, 151, 153, 156, 171, 176, 182, 205, 237, 244, 246, 251, 265, 294, 302, 303, 311, 316, 326, 339, 344, 368, 403, 405, 410, 413, 418, 423, 429, 435, 448, 450, 457, 490, 494, 499, 513, 534, 552, 562, 575, 589, 599, 619, 640, 675, 789], "permittivity_that_each_adds": [0.11, 1.2, 0.3, 0.05, 0.01, 0.14, 0.16, 1.38, 0.02, 0.01, 2.2, 1.78, 0.11, 0.03, 0.01, 0.03, 0.07, 0.02, 0.04, 0.23, 0.04, 1.23, 0.49, 0.53, 0.05, 0.02, 0.52, 0.17, 0.06, 0.53, 0.43, 1.19, 0.02, 0.01, 0.03, 0.07, 0.06, 0.05, 0.06, 0.07, 0.03, 0.22, 0.04, 0.72, 0.25, 0.15, 0.46, 0.1, 0.25, 0.07, 0.08, 0.06, 0.1, 0.16, 0.0, 0.04, 0.0], "other_optical_frequencies_cm-1": [], "highest_polar_longitudinal_frequency_cm-1": 790}, "ground_state": {"method": "r²SCAN+U", "program": "dft", "energy_above_hull_meV_per_atom": 0, "magnetic_order": "antiferromagnetic"}, "notes_on_the_results": {"notes": ["Perturbation theory here doesn't take r²SCAN with spin, so the electronic permittivity is PBEsol+U's, on the same structure. HSE06 gave no electronic permittivity. The electrons did not reach self-consistency. So PBEsol stood in for HSE06, with a U of 3.32 eV on Co. In our tests PBEsol+U's value was 8 to 34% above HSE06's in seven magnets, and 81% in one with a narrow gap, so it doesn't compare well with another crystal's in HSE06.", "Of the 16.2 that the ions add to the mean permittivity, 2.20 comes from the vibration at 150 cm⁻¹ (kinetic energy 46% Ba, 32% O and 16% Co), 1.78 from that at 151 cm⁻¹ (47% Ba, 25% O and 21% Co) and 1.38 from that at 114 cm⁻¹ (57% Ba, 17% Co and 17% O). The lowest vibration that adds 0.1 or more is at 92 cm⁻¹ (82% Ba), and adds 0.11. The polar vibrations' mean frequency, weighted by what each adds and taken over inverse squares, is 166 cm⁻¹.", "The lowest optical vibration's kinetic energy is 82% Ba, and the highest one's 97% O.", "With so narrow a gap the electronic permittivity can be far off.", "A comparison in PBEsol, with a U of 3.32 eV on Co, on the crystal relaxed again, gave no result. One of its runs stopped before its end. That relaxation, and any run in PBEsol with phonons or Berry phases, count in this record's times, but not in its values.", "The remaining notes are on the crystal's structure and ground state.", "The crystal's structure is within 0.1 Å of space group R3m.", "The crystal's relaxation began in space group R-3m with 20 atoms in the primitive cell, and didn't keep that symmetry."]}, "run_times": {"this_property": ["r²SCAN+U finite-difference Γ-point phonons with their ground state (40 atoms, 60 k-points, spin-polarised): 6.9 h on 16 vCPUs (AMD EPYC).", "r²SCAN+U single point with Berry-phase polarisation, 121 runs (40 atoms, 112 k-points, spin-polarised): 2.4 to 6.7 min each on 16 vCPUs, summing to 8.6 h.", "HSE06 single point, with its SCF unconverged, 2 runs (40 atoms, 16 k-points, spin-polarised): 5.4 to 10 min each on 16 vCPUs (AMD EPYC).", "PBEsol+U single point, 4 runs (40 atoms, spin-polarised): from 21 s (16 k-points) to 97 s (96 k-points) on 16 vCPUs (AMD EPYC), summing to 3.8 min.", "PBEsol+U search for the lowest filling of the orbitals (40 atoms, 6 k-points, spin-polarised, light settings): 7.5 min on 4 vCPUs (AMD EPYC).", "PBEsol+U single point with band energies, 4 runs (40 atoms, 84 k-points, spin-polarised): from 98 s (bands at 53 k-points) to 4.4 min (bands at 171 k-points) on 16 vCPUs (AMD EPYC), summing to 11 min.", "PBEsol+U DFPT permittivity and Born charges with their ground state (40 atoms, 84 k-points, 128-point k-mesh for the field's response in a reduced basis, spin-polarised): 22 min on 32 vCPUs (Intel Xeon).", "PBEsol+U relaxation, 2 runs (40 atoms, spin-polarised): 81 s (84 k-points, 2 steps) and 2.7 min (45 k-points, 12 steps) on 16 vCPUs (AMD EPYC).", "PBEsol+U DFPT Γ-point phonons, permittivity and Born charges with their ground state, unfinished (40 atoms, 84 k-points, spin-polarised): 5.0 h on 32 vCPUs (AMD EPYC).", "Together these used 429 vCPU-hours."]}}